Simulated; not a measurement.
{"formula": "Ta2NbRh3", "space_group": "Pmma", "property": "orbital make-up of the electronic states", "method": {"name": "r²SCAN, with Löwdin's projections of the states", "program": "our DFT code", "known_error": "In our tests on 61 crystals, our DFT code and VASP agreed within 0.05 eV on a centre and 1 point on a share nine times in ten, but another choice of orbitals often changes a share by 10 to 60% of itself, and typically moves a centre by 0.1 eV, or by 0.3 for an early metal's d and 0.7 for a metal's p."}, "notes": ["Our DFT code projects the states on free atoms' orbitals, made orthogonal by Löwdin's method, and our own script averages over energy, so counts and shares are approximate.", "A shell's centre is the mean energy of the middle 80% of its filled states, over all its element's atoms, and its marks are the means around their 10% and 90% points. Its count includes its share of the bonds, so a formally empty shell has one too.", "Energies are from the Fermi level, and states are counted down to −12 eV, or −17 for Ta 5d and Nb 4d. A shell may have gaps between its marks, so its centre is a mean and needn't be a level. Weight in a distant band can pull a mark far out, and the centre too.", "Densities of states are of both spins, and are converged to about 5%, except beside narrow peaks and in dips. Those at the Fermi level are averaged over about 0.1 eV, so beside a steep edge they take in its tail.", "The rest of the states lies in shells that aren't named, such as most elements' outer s, or in no orbital, as between the atoms. Most metals' empty p shells aren't projected on, so their neighbours' counts and shares take in part of that weight.", "These states are calculated without spin–orbit coupling, which would split Ta 5d."], "structure": {"cell": {"a": 13.697, "b": 2.846, "c": 4.815}, "sites": [["Ta", "4i", 0.0864, 0, 0.1789], ["Nb", "2e", 0.25, 0, 0.5589], ["Rh", "2f", 0.25, 0.5, 0.0438], ["Rh", "4j", 0.0807, 0.5, 0.6814]], "relaxed_in": "r²SCAN", "starting_structure": "a calculated one, made by putting other elements into a structure from the Materials Project or the Crystallography Open Database and relaxing it with the learned potential PET-OMat"}, "values": {"filled_shells": {"Ta 5d": {"electrons_per_atom": 3.9, "centre_eV": -2.63, "lower_mark_eV": -5.0, "upper_mark_eV": -0.4}, "Nb 4d": {"electrons_per_atom": 4.1, "centre_eV": -2.5, "lower_mark_eV": -5.0, "upper_mark_eV": -0.4}, "Rh 4d": {"electrons_per_atom": 8.2, "centre_eV": -3.14, "lower_mark_eV": -4.9, "upper_mark_eV": -1.2}}, "states_at_the_fermi_level_per_eV_per_atom": 0.77, "mean_states_per_eV_per_atom_in_ranges_from_the_fermi_level": {"−1.5 to 0 eV": 0.94, "−0.3 to 0 eV": 0.85, "0 to 0.3 eV": 0.73, "0 to 1.5 eV": 0.72}, "shares_at_the_fermi_level_percent": {"Ta 5d": 41, "Rh 4d": 26, "Nb 4d": 22, "the rest": 11}, "states_at_the_fermi_level_per_eV_per_atom_of_its_element": {"Ta 5d": 0.94, "Nb 4d": 1.03, "Rh 4d": 0.39}}, "ground_state": {"method": "r²SCAN", "program": "our DFT code", "energy_above_hull_meV_per_atom": 37, "magnetic_order": "none"}, "notes_on_the_results": {"notes": ["Within 1.5 eV of the Fermi level the density of states, per eV and atom and averaged over about 0.1 eV, is highest (1.07) at −1.10 eV. Within 1.5 eV of the Fermi level it is lowest (0.52) at +1.05 eV."]}, "run_times": {"this_property": ["Our DFT code, r²SCAN single point with density of states (12 atoms, 288 k-points, 1,610-point k-mesh for the density of states): 37 s on 16 vCPUs (AMD EPYC)."]}}